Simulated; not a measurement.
{"formula": "Rb2ReS4", "space_group": "Pnma", "property": "relaxed structure and formation energy", "method": {"name": "r²SCAN+rVV10", "program": "dft"}, "notes": ["The values with spin–orbit coupling rest on a further run, with no atom moved and the spins started along c. All the others leave it out.", "The hull is built from a list of measured and predicted phases of these elements, in the same method. Most of those were relaxed by a learned potential and then loosely by DFT, which in a few left the potential's cell as it was.", "In our tests the cohesive energies of 22 transition metals missed by 0.4 eV per atom on average, and a compound carries its elements' errors in proportion.", "The states at the Fermi level are averaged over about 0.1 eV.", "A label such as Rb1 counts that element's sites, in the structure's order.", "The formation energy is relative to bcc Rb, hcp Re and orthorhombic S₈.", "Our list of phases has no other structure of this formula, so none was compared.", "The magnetic orders were compared without spin–orbit coupling, which is strong on Re, and can change which is lowest.", "r²SCAN+rVV10 can give a metal moments that are too large, or that the real one lacks, and can choose the wrong order."], "structure": {"cell": {"a": 9.599, "b": 6.893, "c": 12.257}, "sites": [["Rb", "4c", 0.0391, 0.25, 0.165], ["Rb", "4c", 0.3408, 0.25, 0.8925], ["Re", "4c", 0.2521, 0.25, 0.5751], ["S", "4c", 0.2096, 0.25, 0.401], ["S", "4c", 0.4759, 0.25, 0.6082], ["S", "8d", 0.156, 0.5035, 0.6473]], "relaxed_in": "r²SCAN+rVV10", "before_relaxation": {"source": "a calculated one from the Alexandria database", "space_group": "Pnma", "cell": {"a": 9.992, "b": 7.04, "c": 12.653}, "sites": [["Rb", "4c", 0.04, 0.25, 0.165], ["Rb", "4c", 0.3451, 0.25, 0.8923], ["Re", "4c", 0.2523, 0.25, 0.5714], ["S", "4c", 0.2174, 0.25, 0.4003], ["S", "4c", 0.4676, 0.25, 0.6077], ["S", "8d", 0.1587, 0.5018, 0.64]]}}, "values": {"formation_energy_eV_per_atom": -0.946, "energy_above_hull_meV_per_atom": 11, "cohesive_energy_eV_per_atom": 4.08, "band_gap_eV": 0.0, "states_at_fermi_level_per_eV_per_atom": 0.43, "unenhanced_sommerfeld_coefficient_mJ_per_K2_per_mol_of_atoms": 1.01, "density_g_per_cm3": 3.98, "volume_Å3_per_atom": 28.96, "magnetic_order": "ferromagnetic", "kind_of_order_is_decided_in_this_method": true, "net_moment_μB_per_formula_unit": 1.0, "formation_energy_with_spin_orbit_eV_per_atom": -0.937, "band_gap_with_spin_orbit_eV": 0.0, "states_at_fermi_level_with_spin_orbit_per_eV_per_atom": 0.44, "dimensions_of_bonding": 3, "is_polar": false, "nearest_neighbours_Å": {"Re–S": 2.17, "Rb–S": 3.26}, "neighbours": {"Rb1": "9 S at 3.26 to 3.52 Å", "Rb2": "10 S at 3.48 to 3.90 Å [1 more S at 4.35 Å]", "Re": "4 S (3 at 2.17 and 1 at 2.19 Å) [ReS₄ tetrahedron]", "S1": "1 Re at 2.17 Å and 4 Rb (1 at 3.26, 1 at 3.32 and 2 at 3.48 Å)", "S2": "1 Re at 2.19 Å and 5 Rb at 3.40 to 3.72 Å", "S3": "1 Re at 2.17 Å and 5 Rb at 3.39 to 3.90 Å"}, "shortest_distances_of_other_pairs_Å": {"Rb–Re": 3.97}, "lowest_mixture_of_other_formulas": [{"formula": "Rb2Re3S6", "space_group": "C2/c", "share_of_atoms": 0.524, "formation_energy_eV_per_atom": -0.939, "structure_is_from": "the Materials Project"}, {"formula": "Rb2S3", "space_group": "Cmc2_1", "share_of_atoms": 0.476, "formation_energy_eV_per_atom": -0.976, "structure_is_from": "the Materials Project"}], "energy_above_that_mixture_meV_per_atom": 11}, "notes_on_the_results": {"notes": ["DFT reaches this structure both by itself and after a learned potential has taken the relaxation's first steps. No distortion of lower symmetry was looked for, except any that an order of spins or orbitals brings, so the crystal may be unstable against one.", "Its Fermi level lies about 0.5 eV above a gap of about 1.1 eV, with 4 electrons between them for every 28 atoms."], "on_the_method": {"known_error": "On compounds with a large volume per atom in our tests, it missed measured formation enthalpies by 0.06 eV per atom and volumes by 1.7% on average. Its competing phases and elements may have used any of our builds. Put on one zero, their energies agreed within 0.13 meV per atom in nine of ten, but about one magnetic run in fifty ended in another state."}}, "run_times": {"relaxation_and_ground_state": ["The learned potential PET-MAD, first guess at the structure, which DFT may not use (28 atoms): 10 s on 4 vCPUs (AMD EPYC).", "r²SCAN+rVV10 single point, 19 runs: from 11 s (28 atoms, 60 k-points, light settings) to 99 s (56 atoms, 36 k-points, spin-polarised, light settings) on 16 vCPUs, summing to 13 min.", "r²SCAN+rVV10 relaxation, 2 runs (28 atoms, spin-polarised): 35 s (54 k-points, 6 steps) and 35 s (24 k-points, 5 steps) on 16 vCPUs.", "r²SCAN+rVV10 single point with band energies, 2 runs (28 atoms, 120 k-points, spin-polarised): 54 s (bands at 4 k-points) and 85 s (bands at 87 k-points) on 16 vCPUs (Intel Xeon).", "r²SCAN+rVV10 single point with density of states (28 atoms, 45 k-points, 360-point k-mesh for the density of states, spin-polarised): 49 s on 16 vCPUs (Intel Xeon).", "r²SCAN+rVV10+SOC single point with density of states (28 atoms, 45 k-points, 360-point k-mesh for the density of states): 2.8 min on 16 vCPUs (Intel Xeon).", "Together these used 5.5 vCPU-hours."]}}